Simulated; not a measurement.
{"formula": "Ba2GaSn2", "space_group": "Amm2", "property": "plasma frequency and Fermi velocity", "method": {"name": "r²SCAN", "program": "The DFT code and BoltzTraP2 26.3.1", "known_error": "In our tests on 28 metals, its plasma frequencies missed the measured ones by 13% in the median and were mostly too high, most of all in the magnets Fe and FeSn, at 1.7 and 2.6 times the measured."}, "notes": ["BoltzTraP2 interpolated the bands from 528 irreducible k-points. The sums over the Fermi surface are at 300 K, without spin–orbit coupling. The plasma frequency is Drude's, unscreened. All electrons are taken to have one mean free path λ, which isn't calculated. Correlations that make electrons heavier are left out."], "structure": {"cell": {"a": 5.058, "b": 4.384, "c": 15.554}, "sites": [["Ba", "2a", 0, 0, 0], ["Ba", "2a", 0, 0, 0.2376], ["Ga", "2b", 0.5, 0, 0.4252], ["Sn", "2b", 0.5, 0, 0.608], ["Sn", "2b", 0.5, 0, 0.8278]], "relaxed_in": "r²SCAN", "starting_structure": "a calculated one from the Alexandria database"}, "values": {"plasma_frequency_eV": 3.77, "rms_fermi_velocity_1e5_m_per_s": 6.74, "resistivity_times_mean_free_path_1e-16_ohm_m2": 24.7, "lowest_plasma_frequency_eV": 1.9, "highest_plasma_frequency_eV": 4.51, "resistivity_times_mean_free_path_along_best_axis_1e-16_ohm_m2": 16.4, "resistivity_times_mean_free_path_along_worst_axis_1e-16_ohm_m2": 82.1}, "ground_state": {"method": "r²SCAN", "program": "dft", "energy_above_hull_meV_per_atom": 112, "magnetic_order": "none"}, "notes_on_the_results": {"notes": ["The plasma frequency is 4.51 eV along c, 4.32 along b and 1.90 along a, with a root mean square of 3.77. On their own k-mesh, these sums have 0.41 states per eV and atom at the Fermi level.", "The resistivity times λ is 16.4 × 10⁻¹⁶ Ω m² along b, 20.6 along c and 82.1 along a, with a harmonic mean of 24.7."]}, "run_times": {"this_property": ["r²SCAN single point with band energies, 2 runs (5 atoms, 280 k-points): 27 s (bands at 216 k-points) and 29 s (bands at 96 k-points) on 4 vCPUs (Intel Xeon).", "r²SCAN single point with band energies, 3 runs (5 atoms, 280 k-points): from 15 s to 23 s (both of those: bands at 320 k-points) on 16 vCPUs (Intel Xeon), summing to 57 s.", "BoltzTraP2, band interpolation and Boltzmann transport, 3 runs (5 atoms, 4 bands): from 5 s (216 irreducible k-points) to 8 s (528 irreducible k-points) on 4 vCPUs (AMD EPYC), summing to 19 s.", "Together these used 20 vCPU-minutes."]}}